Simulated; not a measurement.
{"formula": "Sr2MgCu2", "space_group": "Immm", "property": "electric field gradients and quadrupole couplings", "method": {"name": "r²SCAN", "program": "dft", "known_error": "In our tests on 74 crystals, none a known magnet or with a U, 83 quadrupole couplings lay typically 10% from the measured ones, but small ones can be far off, and in four salts with nearly degenerate d orbitals Fe's Mössbauer splittings were mostly 1.6 to 3 times too large."}, "notes": ["The gradients are for atoms at rest. Vzz is the tensor's principal value of largest size. A coupling is the size of eQVzz/h, for the isotope's tabulated quadrupole moment Q (Stone, IAEA, INDC(NDS)-0833, 2021).", "The gradients are those of the magnetic state, whose order, uneven filling of the orbitals or slight distortion can give a site a gradient or an asymmetry that the structure's symmetry forbids. Where it makes a site's atoms differ, the largest is given. An NQR line leaves out the hyperfine field of that order, which would split it."], "caution": "Some of these results are doubtful; see the notes after them.", "values": {"sites": {"Sr": {"Vzz_1e21_V_per_m2": 2.66, "asymmetry": 0.12, "isotope": "87Sr", "quadrupole_coupling_size_MHz": 19.7, "highest_NQR_line_MHz": 3.27}, "Mg": {"Vzz_1e21_V_per_m2": 1.05, "asymmetry": 0.68, "isotope": "25Mg", "quadrupole_coupling_size_MHz": 5.05, "highest_NQR_line_MHz": 1.41}, "Cu": {"Vzz_1e21_V_per_m2": -3.0, "asymmetry": 0.97, "Vzz_axis": "along b (towards a neighbouring Cu)", "isotope": "63Cu", "quadrupole_coupling_size_MHz": 15.9, "highest_NQR_line_MHz": 9.13}}}, "structure": {"cell": {"a": 4.429, "b": 6.276, "c": 9.54}, "sites": [["Sr", "4i", 0, 0, 0.2965], ["Mg", "2b", 0, 0.5, 0.5], ["Cu", "4g", 0, 0.2981, 0]], "relaxed_in": "r²SCAN", "starting_structure": "a calculated one from the Alexandria database"}, "ground_state": {"method": "r²SCAN", "program": "dft", "energy_above_hull_meV_per_atom": 69, "magnetic_order": "ferromagnetic", "kind_of_order_is_decided_in_this_method": false}, "notes_on_the_results": {"notes": ["By Löwdin's projections, Cu's d orbitals hold 9.81 electrons, and dxy + dx²−y² − (dxz + dyz)/2 − dz² is 0.00, with z along the axis of Vzz. These counts move charge from anions to cations, so they compare only between sites with like neighbours, and to about 0.03 electron. A positive imbalance makes Vzz more positive, but uneven p orbitals, which aren't counted, often outweigh it.", "At Sr and Mg, a coarser mesh of k-points may change the gradient by up to a quarter, or by 0.04 × 10²¹ V/m² where it is small.", "Where the asymmetry is near 1, Vzz's sign and axis say little.", "The remaining notes are on the crystal's structure and ground state.", "The magnetic order is undecided, since no order with opposed spins was tried. DFT often gives a metal weak moments that the real one lacks, so this one's may not be real."]}, "run_times": {"this_property": ["r²SCAN single point with electric field gradients, 2 runs (5 atoms, spin-polarised): 44 s (1,536 k-points) and 59 s (3,200 k-points) on 16 vCPUs (AMD EPYC).", "r²SCAN single point (5 atoms, 768 k-points, spin-polarised): 88 s on 4 vCPUs (AMD EPYC).", "Together these used 33 vCPU-minutes."]}}